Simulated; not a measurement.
{"formula": "ThC", "space_group": "Fm-3m", "property": "relaxed structure and ground state", "method": {"name": "vdW-DF2", "program": "VASP 6.6.1", "in_general": "The crystal is relaxed with density functional theory in VASP, a plane-wave PAW code, using vdW-DF2, a nonlocal van der Waals functional, with spin. DFT starts from a learned potential's guess (PET-MAD or PET-OMat) where that lies near the starting structure, and from the starting structure too where the guess goes far. A few collinear magnetic orders are tried wherever a moment survives, and the relaxation keeps the starting symmetry unless such an order lowers it. All this is at 0 K, for perfectly ordered crystals, without zero-point energy, spin–orbit coupling or a Hubbard U. VASP gives the energies, forces and stresses, and our own optimiser moves the atoms and the cell, with the stress corrected for the finite cutoff."}, "notes": ["Thorium has no stable isotope, so this crystal is radioactive."], "values": {"volume_Å3_per_atom": 20.5, "density_g_per_cm3": 9.88, "formation_energy_eV_per_atom": -0.396, "band_gap_eV": 0.0, "magnetic_order": "none"}, "structure": {"cell": {"a": 5.474}, "sites": [["Th", "4a", 0, 0, 0], ["C", "4b", 0.5, 0.5, 0.5]], "relaxed_in": "vdW-DF2", "starting_structure": "a calculated one from the Materials Project", "before_relaxation": {"space_group": "Fm-3m", "cell": {"a": 5.363}, "sites": [["Th", "4a", 0, 0, 0], ["C", "4b", 0.5, 0.5, 0.5]]}}, "notes_on_the_results": {"notes": ["Relaxed ThC: space group Fm-3m, 2 atoms in the primitive cell, 20.50 Å³ per atom, 9.88 g/cm³", "Neighbours: Th has 6 C at 2.74 Å and 12 Th at 3.87 Å [ThC₆ octahedron]. C has 6 Th at 2.74 Å.", "Formation energy: −0.396 eV per atom, from fcc Th (space group Fm-3m) and graphite (space group P6_3/mmc).", "Magnetism: no moments. No lower state came from starting with parallel spins.", "Band gap (vdW-DF2): none, so it is a metal. The density of states at the Fermi level, averaged over about 0.1 eV, is 0.39 per eV per atom."]}, "run_times": {"this_calculation": ["VASP, vdW-DF2 single point, 3 runs (2 atoms, light settings): from 10 s (5×5×5 k-mesh, spin-polarised) to 23 s (1,024 k-points, spin-polarised) on 16 vCPUs, summing to 45 s.", "The learned potential PET-OMat, finite-difference Hessian to precondition DFT's relaxation, 2 runs (2 atoms): 8 to 9 s each on 4 vCPUs (AMD EPYC).", "VASP, vdW-DF2 relaxation, 2 runs (2 atoms, 3 steps): 44 s (11×11×11 k-mesh) and 53 s (14×14×14 k-mesh) on 16 vCPUs (Intel Xeon).", "VASP, vdW-DF2 single point with band energies (2 atoms, 10×10×10 k-mesh, bands at 108 k-points): 25 s on 16 vCPUs (Intel Xeon).", "Together these used 46 vCPU-minutes."]}}